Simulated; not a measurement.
{"formula": "Sr2Pt4ZnSi3", "space_group": "P-4m2", "property": "Bader charges", "method": {"name": "r²SCAN, with Bader's analysis of the density", "program": "our DFT code", "known_error": "In our tests on over 100 crystals, our DFT code's and VASP's mean charges of an element differed by 0.01 e in the median, and by about 0.3 e at most, in perchlorates, where our DFT code's match a calculation with all the electrons."}, "notes": ["Sites are numbered by element in the order of the structure's list, and are given only where an element's atoms differ by 0.05 e or more.", "A Bader charge is not an oxidation state: in a salt it's usually smaller, and in an alloy it also counts how the atoms share the space.", "Our own script averages the atoms' charges, and gives any maximum of the density on a bond between two like atoms of a non-metal or metalloid to those atoms.", "Electrons between the atoms, as in an electride, count as an atom's unless the density has a maximum there.", "The values leave out spin–orbit coupling."], "values": {"mean_charges_e": {"Sr": 1.42, "Pt": -1.37, "Zn": 0.43, "Si": 0.74}, "charges_of_unlike_sites_e": {"Pt1": -1.2, "Pt2": -1.22, "Pt3": -1.53, "Si1": 0.46, "Si2": 0.88}, "mean_basin_volumes_Å3": {"Sr": 16.8, "Pt": 24.6, "Zn": 13.1, "Si": 13.6}}, "structure": {"cell": {"a": 4.348, "c": 9.829}, "sites": [["Sr", "2g", 0, 0.5, 0.2534], ["Pt", "1a", 0, 0, 0], ["Pt", "1b", 0.5, 0.5, 0], ["Pt", "2g", 0, 0.5, 0.6309], ["Zn", "1c", 0.5, 0.5, 0.5], ["Si", "1d", 0, 0, 0.5], ["Si", "2g", 0, 0.5, 0.8769]], "relaxed_in": "r²SCAN", "starting_structure": "a calculated one from the Alexandria database"}, "ground_state": {"method": "r²SCAN", "program": "our DFT code", "energy_above_hull_meV_per_atom": 13, "magnetic_order": "none"}, "run_times": {"this_property": ["Our DFT code, r²SCAN single point with Bader charges (10 atoms, 486 k-points): 47 s on 4 vCPUs (AMD EPYC)."]}}